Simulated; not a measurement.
{"formula": "Cr3RhB3", "space_group": "Cmcm", "property": "Bader charges", "method": {"name": "r²SCAN, with Bader's analysis of the density", "program": "our DFT code", "known_error": "In our tests on over 100 crystals, our DFT code's and VASP's mean charges of an element differed by 0.01 e in the median, and by about 0.3 e at most, in perchlorates, where our DFT code's match a calculation with all the electrons."}, "notes": ["Sites are numbered by element in the order of the structure's list, and are given only where an element's atoms differ by 0.05 e or more.", "A Bader charge is not an oxidation state: in a salt it's usually smaller, and in an alloy it also counts how the atoms share the space.", "Our own script averages the atoms' charges, and gives any maximum of the density on a bond between two like atoms of a non-metal or metalloid to those atoms.", "Electrons between the atoms, as in an electride, count as an atom's unless the density has a maximum there.", "The remaining notes are on the crystal's structure and ground state.", "r²SCAN puts the magnetic metals Cr, Fe and Co too low in energy beside many of their compounds, so one that has been made can seem unstable, most of all where that element is among its competing phases.", "r²SCAN can give a metal moments that are too large, or that the real one lacks, and can choose the wrong order."], "values": {"mean_charges_e": {"Cr": 0.92, "Rh": -0.76, "B": -0.67}, "charges_of_unlike_sites_e": {"Cr1": 0.87, "Cr2": 0.95, "B1": -0.82, "B2": -0.59}, "mean_basin_volumes_Å3": {"Cr": 9.5, "Rh": 15.1, "B": 8.3}}, "structure": {"cell": {"a": 2.982, "b": 8.331, "c": 11.006}, "sites": [["Cr", "4c", 0, -0.0003, 0.25], ["Cr", "8f", 0, 0.2858, 0.1165], ["Rh", "4a", 0, 0, 0], ["B", "4c", 0, 0.7096, 0.25], ["B", "8f", 0, 0.4088, 0.619]], "relaxed_in": "r²SCAN", "starting_structure": "a guess, made by putting other elements into a known structure and scaling its cell"}, "ground_state": {"method": "r²SCAN", "program": "our DFT code", "energy_above_hull_meV_per_atom": 110, "magnetic_order": "antiferromagnetic"}, "run_times": {"this_property": ["Our DFT code, r²SCAN single point with Bader charges (14 atoms, 648 k-points, spin-polarised): 71 s on 16 vCPUs (AMD EPYC)."]}}